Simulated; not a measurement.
{"formula": "Zr3NiP2", "space_group": "Pnma", "property": "optical response and colour of a metal", "method": {"name": "r²SCAN", "program": "dft", "known_error": "In our tests on 21 metals, its reflectance near 633 nm missed the measured one by 4 percentage points in the median, but by 19 to 28 in copper, TiN and AuAl₂, and in an earlier test by 38 in VN."}, "notes": ["The spectrum is that of independent particles, without local fields or spin–orbit coupling. The free electrons' damping isn't calculated, but taken as 0.1 eV. The transitions between bands are smeared by 0.1 eV, and their lifetimes, which would smooth peaks and dips, are left out.", "A reflectance is a flat surface's at normal incidence, and the colour is that of its mirror reflection in daylight. They and ε are means over polarisations. The film is free-standing and has that mean ε, and the sunlight is AM1.5G. The sphere is far smaller than the wavelength, and a value for a range is a mean over photon energy.", "The lowest plasmon is taken as the first energy at which ε₁ rises through zero with an ε₂ under 2, or under 5 if that zero is sharp. The strongest peak of energy loss can lie far higher. Over 8 eV ε₁ often grazes zero, so the plasmon can be many eV wide, and another zero could have counted. Its energy hasn't been tested against measurement."], "values": {"unscreened_plasma_energy_of_free_electrons_eV": 2.72, "least_unscreened_plasma_energy_over_polarisations_eV": 1.87, "polarisation_of_plasmon_and_onset": "along b", "lowest_plasmon_eV": 18.65, "interband_onset_eV": null, "reflectance_percent": {"450 nm": 46, "550 nm": 49, "633 nm": 49, "650 nm": 50}, "permittivity_at_633_nm": {"ε1": 4.1, "ε2": 19}, "interband_ε2": {"0.5 eV": 50, "0.75 eV": 32, "1 eV": 29, "1.25 eV": 25, "1.5 eV": 23, "2 eV": 18, "3 eV": 13, "5 eV": 11}, "colour_CIELAB": {"L*": 75, "a*": 0, "b*": 3, "C*": 3}, "sunlight_absorbed_by_an_opaque_piece_percent": 48, "daylight_through_a_10_nm_film_percent": 25, "width_of_hyperbolic_range_eV": 0.0, "absorption_of_a_small_sphere_in_water_um2_per_um3": {"400 to 700 nm": 14, "700 to 1350 nm": 5.3}, "mean_interband_ε2_from_800_to_2500_nm": 30}, "structure": {"cell": {"a": 10.499, "b": 3.674, "c": 10.432}, "sites": [["Zr", "4c", 0.0526, 0.25, 0.1214], ["Zr", "4c", 0.2048, 0.25, 0.7955], ["Zr", "4c", 0.3795, 0.25, 0.0654], ["Ni", "4c", 0.129, 0.25, 0.3771], ["P", "4c", 0.3091, 0.25, 0.4954], ["P", "4c", 0.4705, 0.25, 0.8132]], "relaxed_in": "r²SCAN", "starting_structure": "a calculated one from the Alexandria database"}, "ground_state": {"method": "r²SCAN", "program": "dft", "energy_above_hull_meV_per_atom": 18, "magnetic_order": "none"}, "notes_on_the_results": {"notes": ["The free electrons' plasma energy is 2.72 eV (1.9 along a, 3.4 along b and 2.6 along c). The plasmon is given for light polarised along b, where the crystal conducts best. That polarisation's ε₁ first rises through zero at 0.92 eV, but with an ε₂ of 28 that is too damped to count as a plasmon. The lowest zero that is sharp, or has little loss, is the plasmon at 18.65 eV.", "For light polarised along b, the ε₂ of the transitions between bands is already over 1 at 0.3 eV, the lowest energy that is looked at, so no onset is given. A clear window, in which it stays under 1 just above the plasmon, is looked for only where the plasmon lies under 5 eV.", "At 633 nm, depending on the polarisation, it reflects 51% along a, 49% along b and 48% along c, a contrast of 3 points.", "The absorption of a small sphere of it in water has no strong, clear peak between 0.5 and 5 eV, but rises to 40 μm² per μm³ by 5 eV. The sphere's plasmon needs ε₁ near −3.5 and a small ε₂.", "From 5.38 eV to 6.61 eV, ε₁ is negative for one polarisation and positive for another, and that is the widest of several such stretches. But to count as hyperbolic it has to be larger in size than ε₂ in both, and no such range is 0.05 eV wide. Within that stretch it comes nearest at 5.71 eV, where ε is 1.4 + 10i along a, −1.4 + 10i along b and −0.42 + 9.1i along c."]}, "run_times": {"this_property": ["r²SCAN single point with independent-particle optics (24 atoms, 144 k-points, 72-point k-mesh for the optics, 331 bands, k·p interpolation between the k-points): 82 s on 16 vCPUs (Intel Xeon)."]}}